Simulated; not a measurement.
{"formula": "PtRh2Te6", "space_group": "P-31m", "property": "band gap", "method": {"name": "HSE06, without phonons or spin–orbit coupling, but for the values that name the coupling", "program": "dft", "known_error": "In our tests HSE06 closed several narrow gaps, of up to 0.3 eV, and an optical one of 0.75 eV. A zero can also be false where the real crystal has a lower symmetry."}, "notes": ["The calculation keeps the crystal's symmetry, so it could miss a gap that needs orbitals or charges to order, or atoms to pair."], "values": {"band_gap_eV": 0.0, "band_gap_with_spin_orbit_eV": 0.0}, "structure": {"cell": {"a": 6.893, "c": 5.322}, "sites": [["Pt", "1a", 0, 0, 0], ["Rh", "2c", "1/3", "2/3", 0], ["Te", "6k", 0.3383, 0, 0.2529]], "relaxed_in": "r²SCAN+rVV10", "starting_structure": "a calculated one from the Alexandria database"}, "ground_state": {"method": "r²SCAN+rVV10", "program": "dft", "energy_above_hull_meV_per_atom": 12, "band_gap_eV": 0.0, "band_gap_with_spin_orbit_eV": 0.0, "magnetic_order": "none"}, "notes_on_the_results": {"notes": ["When HSE06 is made self-consistent with spin–orbit coupling, there is still no gap."]}, "run_times": {"this_property": ["HSE06 single point with band energies (9 atoms, 80 k-points, bands at 7 k-points): 37 s on 16 vCPUs (AMD EPYC).", "HSE06 single point (9 atoms, 80 k-points): 22 s on 16 vCPUs (AMD EPYC).", "r²SCAN+SOC single point with band energies (9 atoms, 175 k-points, with a search for the band edges over many further k-points): 15 s on 16 vCPUs (AMD EPYC).", "HSE06+SOC single point with band energies (9 atoms, 80 k-points, bands at 3 k-points): 3.5 min on 32 vCPUs (AMD EPYC).", "r²SCAN single point, 2 runs (9 atoms): 8 s (80 k-points) and 23 s (490 k-points) on 4 vCPUs (AMD EPYC).", "r²SCAN single point with band energies (9 atoms, 288 k-points, bands at 157 k-points): 10 s on 16 vCPUs (AMD EPYC).", "Together these used 2.3 vCPU-hours."]}}